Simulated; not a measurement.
{"defect": "Al in place of Hf", "place": "9.0 Å from the electrode's outer plane at interface 2, in the amorphous HfO₂", "stack": "amorphous HfO₂ between Pt(111) electrodes", "series": ["Al in place of the oxide's cation, in a stack of amorphous HfO₂ between Pt(111) electrodes, by its depth", "Impurities in place of the oxide's cation in the middle of the oxide, in a stack of amorphous HfO₂ between Pt(111) electrodes, by the element", "Al in place of the oxide's cation in the middle of the oxide, for amorphous HfO₂ between electrodes, by the electrode"], "model": "The clean cell has 213 atoms and an area of 101 Å², with sides of 10.0 and 10.0 Å. It repeats the electrode and the oxide with no vacuum, so it's a shorted capacitor with two interfaces, whose outer planes of metal are 19.1 Å apart. The electrode is 5 atomic planes of fcc Pt(111). It has r²SCAN's lattice. The oxide has its exact formula, with no further oxygen for the electrode. So thin a glass lies partly in layers along the electrodes. The learned potential PET-MAD melted the oxide and cooled it over 19 ps to its bulk's density, with springs that kept the electrode whole and the layers from mixing. r²SCAN took the lowest of 3 such stacks, tried 28 local disturbances on it (none of the last round lowered it by over 0.06 eV), and relaxed its atoms and period. It is one model, and a real interface has many structures. A barrier comes from a straight line through the oxide's inner potentials, extended towards the metal, though in a glass they can bend. ", "method": "Plane-wave PAW DFT, with waves that fade out about a cutoff of 510 eV and end at 561, a shifted 2×2×1 k-mesh and 0.2 eV of Gaussian smearing, extrapolated to none. The meta-GGA r²SCAN and the screened hybrid HSE06 each relaxed all the atoms, and the meta-GGA LAK is a single point on r²SCAN's structures. Each functional's last run had a search for lower electronic states, and a free spin unless a note says otherwise. A hybrid gives the oxide the widest gap of these, and is the least suited to the metal. The learned potential PET-MAD relaxed 33 starts at this site. r²SCAN relaxed 3 of the resulting forms, and then the lowest with its ions moved as for a higher and a lower charge. HSE06 began from r²SCAN's lowest, from any near rival of another charge, and with those moves if a level lay near the Fermi level. Before r²SCAN's lowest form was chosen, another learned potential relaxed 64 distortions of the best so far, and r²SCAN relaxed 3 of the new forms that it gave. The lattice is the clean stack's. Every formation energy includes r²SCAN's step to a 4×4×1 mesh, which is −0.01 eV. The oxide's band edges are its bulk's in the same functional, lined up by the potential at its inner atoms. A glass's lie in the tails of its bands. The cell is neutral, so any charge on the defect comes from the electrodes, whose Fermi level sets it. Every value is for this cell's 9.9 × 10¹³ defects per cm², with no correction to a lone defect. Inside the oxide that density favours smaller charges, lowers a positive defect's levels and raises a negative one's. No value has vibrations or temperature.", "known_errors": "Against 10 measured barriers for electrons, in stacks with stoichiometric interfaces, HSE06 was 1.34 eV off on average (42% of their size), mostly too low. That failed our check, as it did no better between like cases than predicting no change. Against 8 measured barriers for electrons, in stacks with oxidised interfaces, HSE06 was 0.80 eV off on average (25% of their size), mostly too low. That failed our check, as it did no better between like cases than predicting no change. A defect's shift of the barrier had the measured sign in 9 of 9 cases in HSE06, as a median over sites, though 7 of those medians were under 0.1 eV. No formation energy or size of a shift was checked. Where this model's barriers differ from a real gate's, a defect inside the oxide can take another charge there, and its energy differs by about its charge times that. In r²SCAN, doubling the cell's area (at one k-point) lowered the formation energies of charged defects inside the oxide by 0.07 to 0.21 eV in HfO₂ (four cases, averaging 3.5% of their mean size) and by 0.4 to 0.5 eV in SiO₂ (three, 23%). It moved two in amorphous Al₂O₃ by −0.1 and +0.7 eV, the second of which had rebuilt the small cell's glass, and two at an interface by up to 0.06 eV. A harder search, from other random starts, agreed within 0.02 eV in 22 of 23 sampled cases, and lowered one O vacancy in a glass by 1.4 eV (23%). Both used only PET-MAD. Further starts from another learned potential lowered 5 of 50 cases by over 0.1 eV, by a median of 0.4 eV (19%) and up to 4.8, and the method says whether this case had those. No search annealed, so a lower form can still be missed, above all in a glass.", "notes": ["In HSE06 the bonding also changed over 5 Å from the defect (Pt6–O91, Hf85–O94 and Hf137–O138), which is particular to this model, and the bands' shifts include that dipole.", "With a free spin HSE06 makes a false magnet of this electrode (0.46 μB on its average atom), so its values here have no spin.", "With a free spin LAK makes a false magnet of this electrode (0.43 μB on its average atom), so its values here have no spin."], "conventions": "A formation energy exchanges atoms with fcc Al and hcp Hf. A solid element has its r²SCAN structure and no spin, and a hybrid's energy for a metal is a doubtful zero. Edges and peaks count from the Fermi level, and the near atoms' places from the defect, with z rising through the oxide from interface 1 to 2. The barrier runs from the Fermi level to the oxide's conduction edge, and HSE06's is for its own relaxed stack. The bands' shift fades towards a far electrode because the two are shorted. A peak is one in the density of Kohn–Sham states on the oxide's atoms near the defect, between −5 and +2.8 eV, and isn't a charge transition level. An orbital of both spins that lay wholly on those atoms would count as two states. The defect's charge state counts from the clean site, and is inferred from the count of electrons, the spin and the electrode's gain of Bader electrons, where those agree. Other charge states are given if they were found within 0.7 eV in r²SCAN, or 0.35 in HSE06. The electrode's gain is a tenth to four fifths of the charge, since the oxide's polarisation offsets part of it, and its outer layer can take part.", "the_site_in_the_clean_stack_in_r²SCAN": [{"atom": "Hf190", "bonds_angstrom": ["O 2.13", "O 2.13", "O 2.16", "O 2.20", "O 2.24", "O 2.29", "O 2.30"], "bader_charge": 2.77}], "inferred_charge_state": {"HSE06": "−1", "LAK": "−1", "r²SCAN": "−1"}, "electron_barrier_of_the_clean_interface_eV": {"HSE06": 3.3, "LAK": 2.94, "r²SCAN": 2.88}, "agreement_of_the_functionals": {"formation_energy": "the same sign in all, with a spread of 0.19 eV, or 5% of its mean size"}, "relaxed_structure": {"HSE06": {"bonds_angstrom": {"Al214": {"O167": 1.79, "O171": 1.79, "O106": 1.81, "O187": 1.83}}, "new_bonds_between_host_atoms_angstrom": {"Pt6–O91": 2.28, "Hf85–O94": 2.24, "O122–Hf131": 2.37, "Hf137–O138": 2.47}, "broken_bonds_angstrom": {"O171–Hf175": 2.86}, "largest_move_of_a_host_atom_angstrom": {"within 5 Å": 0.44, "beyond": 0.62}, "near_atoms_angstrom": {"Al214": [0.0, 0.0, 0.0], "O167": [-0.14, 0.94, -1.51], "O171": [-0.34, 0.95, 1.47], "O106": [0.65, -1.61, -0.52], "O187": [-1.7, -0.67, -0.08], "Hf152": [-2.22, 0.04, -1.88], "O165": [-0.67, -1.79, 2.37], "O170": [-2.48, 1.77, -0.32], "O172": [2.03, -1.42, 1.85], "Hf169": [-1.72, -2.57, 0.7], "O92": [-0.53, -1.0, -3.02], "O191": [2.33, 1.29, 2.07], "Hf97": [-1.4, -0.03, 3.12], "Hf196": [-1.48, 2.87, 1.23], "O93": [3.14, -0.44, -1.45], "O207": [2.49, 2.34, -0.73], "Hf160": [1.86, -2.92, 0.53]}}, "r²SCAN": {"bonds_angstrom": {"Al214": {"O167": 1.79, "O171": 1.79, "O106": 1.81, "O187": 1.84}}, "new_bonds_between_host_atoms_angstrom": {"O122–Hf131": 2.39}, "largest_move_of_a_host_atom_angstrom": {"within 5 Å": 0.43, "beyond": 0.39}}}, "other_minima_without_the_electronic_search": {"r²SCAN": [{"eV_higher": 0.3, "bonded_to": "five O"}, {"eV_higher": 0.42, "bonded_to": "four O"}, {"eV_higher": 0.47, "bonded_to": "four O"}]}, "electrons": {"HSE06": {"oxide_edges_nearest_the_defect_in_the_clean_stack_eV": {"valence": -2.35, "conduction": 3.21}, "those_edges_as_the_layer_of_defects_shifts_them_eV": {"valence": -2.12, "conduction": 3.43}, "peaks_that_it_adds_in_that_gap": "none found", "bader_electrons_gained_by_the_electrode": -0.42, "bader_charges": {"Al214": 2.57, "O167": -1.48, "O171": -1.52, "O106": -1.51, "O187": -1.48}, "their_changes_from_the_clean_stack": {"O167": -0.12, "O171": -0.12, "O106": -0.12, "O187": -0.13}, "shift_of_the_oxide's_bands_eV_by_distance_from_that_interface": {"4 Å": 0.13, "6 Å": 0.22, "10 Å": 0.22, "13 Å": 0.1, "16 Å": 0.04}}, "LAK": {"oxide_edges_nearest_the_defect_in_the_clean_stack_eV": {"valence": -1.72, "conduction": 2.86}, "those_edges_as_the_layer_of_defects_shifts_them_eV": {"valence": -1.41, "conduction": 3.17}, "peaks_that_it_adds_in_that_gap": "none found", "bader_electrons_gained_by_the_electrode": -0.41, "bader_charges": {"Al214": 2.58, "O167": -1.49, "O171": -1.52, "O106": -1.51, "O187": -1.48}, "their_changes_from_the_clean_stack": {"O167": -0.12, "O171": -0.13, "O106": -0.13, "O187": -0.13}, "shift_of_the_oxide's_bands_eV_by_distance_from_that_interface": {"4 Å": 0.2, "6 Å": 0.29, "10 Å": 0.3, "13 Å": 0.2, "16 Å": 0.09}}, "r²SCAN": {"oxide_edges_nearest_the_defect_in_the_clean_stack_eV": {"valence": -1.65, "conduction": 2.8}, "those_edges_as_the_layer_of_defects_shifts_them_eV": {"valence": -1.35, "conduction": 3.09}, "peaks_that_it_adds_in_that_gap": "none found", "bader_electrons_gained_by_the_electrode": -0.39, "bader_charges": {"Al214": 2.58, "O167": -1.47, "O171": -1.51, "O106": -1.5, "O187": -1.46}, "their_changes_from_the_clean_stack": {"O167": -0.13, "O171": -0.13, "O106": -0.14, "O187": -0.14}, "spin_on_the_near_atoms_muB": 0.0, "shift_of_the_oxide's_bands_eV_by_distance_from_that_interface": {"4 Å": 0.19, "6 Å": 0.28, "10 Å": 0.29, "13 Å": 0.19, "16 Å": 0.09}}}, "run_times": ["search of the defect's forms with the learned potential PET-MAD (213 atoms): 234 s on 16 vCPUs (Intel Xeon).", "relaxation with r²SCAN, 2 runs (213 atoms): 173 to 580 s each on 16 vCPUs (AMD EPYC).", "single point with r²SCAN, 4 runs (213 atoms): 204 to 1,084 s each on 32 vCPUs (AMD EPYC, AMD EPYC 9755).", "relaxation with r²SCAN, 8 runs (213 atoms): 649 to 1,684 s each on 32 vCPUs (AMD EPYC 9755, Intel Xeon).", "relaxations with a learned potential, and not DFT (213 atoms): 13 s on one shared H100.", "single point with HSE06, 3 runs (213 atoms): 67 to 437 s each on one H200.", "relaxation with HSE06 (213 atoms): 41 s on one H200.", "relaxation with HSE06 (213 atoms): 2,257 s on 32 vCPUs (AMD EPYC 9755).", "single point with HSE06 (213 atoms): 2,050 s on 32 vCPUs (AMD EPYC).", "relaxation with HSE06 (213 atoms): 43 s on one H100.", "single point with LAK (213 atoms): 2,250 s on 32 vCPUs (AMD EPYC).", "single point with LAK, 2 runs (213 atoms): 518 to 686 s each on 16 vCPUs (AMD EPYC, Intel Xeon)."]}